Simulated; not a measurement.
{"formula": "V2Ni6Pd", "space_group": "C2/m", "property": "optical response and colour of a metal", "method": {"name": "r²SCAN", "program": "dft", "known_error": "In our tests on 21 metals, its reflectance near 633 nm missed the measured one by 4 percentage points in the median, but by 19 to 28 in copper, TiN and AuAl₂, and in an earlier test by 38 in VN."}, "notes": ["The spectrum is that of independent particles, without local fields or spin–orbit coupling. The free electrons' damping isn't calculated, but taken as 0.1 eV. The transitions between bands are smeared by 0.1 eV, and their lifetimes, which would smooth peaks and dips, are left out.", "A reflectance is a flat surface's at normal incidence, and the colour is that of its mirror reflection in daylight. They and ε are means over polarisations. The film is free-standing and has that mean ε, and the sunlight is AM1.5G. The sphere is far smaller than the wavelength, and a value for a range is a mean over photon energy.", "The lowest plasmon is taken as the first energy at which ε₁ rises through zero with an ε₂ under 2, or under 5 if that zero is sharp. The strongest peak of energy loss can lie far higher. Over 8 eV ε₁ often grazes zero, so the plasmon can be many eV wide, and another zero could have counted. Its energy hasn't been tested against measurement."], "values": {"unscreened_plasma_energy_of_free_electrons_eV": 2.89, "least_unscreened_plasma_energy_over_polarisations_eV": 2.52, "polarisation_of_plasmon_and_onset": "in the direction in which the crystal conducts best", "lowest_plasmon_eV": 11.11, "interband_onset_eV": null, "reflectance_percent": {"450 nm": 71, "550 nm": 71, "633 nm": 71, "650 nm": 70}, "permittivity_at_633_nm": {"ε1": -8.1, "ε2": 56}, "interband_ε2": {"0.5 eV": 70, "0.75 eV": 57, "1 eV": 53, "1.25 eV": 52, "1.5 eV": 53, "2 eV": 53, "3 eV": 18, "5 eV": 5.8}, "plasmonic_quality_−ε1/ε2_at_633_nm": 0.15, "colour_CIELAB": {"L*": 88, "a*": 0, "b*": 0, "C*": 0}, "sunlight_absorbed_by_an_opaque_piece_percent": 32, "daylight_through_a_10_nm_film_percent": 8, "width_of_hyperbolic_range_eV": 0.0, "absorption_of_a_small_sphere_in_water_um2_per_um3": {"400 to 700 nm": 7.7, "700 to 1350 nm": 2.4}, "mean_interband_ε2_from_800_to_2500_nm": 55}, "structure": {"cell": {"a": 8.071, "b": 3.518, "c": 7.609, "beta": 108.98}, "sites": [["V", "4i", 0.3199, 0, 0.7625], ["Ni", "4i", 0.0039, 0, 0.3382], ["Ni", "4i", 0.3334, 0, 0.1187], ["Ni", "4i", 0.3341, 0, 0.4462], ["Pd", "2a", 0, 0, 0]], "relaxed_in": "r²SCAN", "starting_structure": "a calculated one from the Alexandria database"}, "ground_state": {"method": "r²SCAN", "program": "dft", "energy_above_hull_meV_per_atom": 46, "magnetic_order": "none"}, "notes_on_the_results": {"notes": ["The free electrons' plasma energy is 2.89 eV (3.1 at 3° from c, 3.0 along b and 2.5 nearly perpendicular to the bc plane). The plasmon is given for light polarised in the direction in which the crystal conducts best. That polarisation's ε₁ first rises through zero at 0.47 eV, but with an ε₂ of 88 that is too damped to count as a plasmon. The lowest zero that is sharp, or has little loss, is the plasmon at 11.11 eV.", "For light polarised in the direction in which the crystal conducts best, the ε₂ of the transitions between bands is already over 1 at 0.3 eV, the lowest energy that is looked at, so no onset is given. A clear window, in which it stays under 1 just above the plasmon, is looked for only where the plasmon lies under 5 eV.", "The absorption of a small sphere of it in water has no strong, clear peak between 0.5 and 5 eV, but rises to 83 μm² per μm³ by 5 eV. The sphere's plasmon needs ε₁ near −3.5 and a small ε₂.", "From 0.42 eV to 0.52 eV, ε₁ is negative for one polarisation and positive for another, and that is the widest of several such stretches. But to count as hyperbolic it has to be larger in size than ε₂ in both, and no such range is 0.05 eV wide. Within that stretch it comes nearest at 0.46 eV, where ε is −7.6 + 80i along b and 8.0 + 80i at 53° from c."]}, "run_times": {"this_property": ["r²SCAN single point with independent-particle optics (9 atoms, 576 k-points, 288-point k-mesh for the optics, 157 bands, k·p interpolation between the k-points): 4.2 min on 4 vCPUs (AMD EPYC)."]}}